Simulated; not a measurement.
{"step": "CH3CHCH* → CH3CCH* + H*", "face": "CoSi(100)", "about": "Part of a network of reactions for the thermal atomic layer deposition of CoSi on itself. The slab was cut from the crystal at rev-vdW-DF2's lattice (a = 4.419 Å), and is 7.5 Å thick, with its lowest 50% of atoms held and Co and Si outermost. In rev-vdW-DF2 it had the lowest surface energy, by only 1 to 3%, of 29 endings of 6 low-index faces that aren't polar, each in its smallest cell, at chemical potentials midway between those of the film's equilibria with its two neighbouring solids. In rev-vdW-DF2's tests of this slab with Cl, CO and an adatom, a finer k-mesh than the energies' moved an energy of adsorption by up to 0.008 eV (0.5%), a wider cell (where the site was the same) by 0.005 eV (0.3%), and more held layers by 0.01 eV (0.7%), where the percentages are of those energies' mean size. The clean slab has no moment in rev-vdW-DF2, but r²SCAN+rVV10 has a magnetic state that is 20 meV an atom lower, which isn't used.", "method": "Plane-wave PAW DFT in our DFT code. rev-vdW-DF2 made the structures and vibrations, from starts that learned potentials proposed, and r²SCAN+rVV10, optB88-vdW and RPBE are single points on those structures. optB88-vdW is close kin to rev-vdW-DF2, so their agreement shows little, and RPBE has no dispersion, so it binds large fragments too weakly. A star marks what is adsorbed. Each fragment is alone in its cell on a clean face, where a film that grows is crowded and rough. Energies are electronic, with no zero-point energy unless they say so. The slab is Co48Si48, with its lowest 48 atoms held, in a cell of 1.17 nm² by 25 Å, with a dipole correction. Its k-mesh is 2×2 shifted for structures and 3×3 for energies, which are extrapolated from a Gaussian smearing of 0.2 eV. Each energy had a search for lower electronic states. rev-vdW-DF2's also tested for a magnet, and the other methods have spin only where it found one. Wavenumbers are with the slab held still, so by the reduced mass the stretch of a bond to one of its atoms is too low, by up to about half where that atom is much the lighter. Reactants and products are each at their lowest found, and apart, from runs that aren't among those timed here. Atoms count as bonded within 1.22 times the sum of their covalent radii plus 0.1 Å, and hollows of different stacking aren't told apart.", "search": "The learned potential PET-MAD began 18 scans and 40 guesses with the bonds half made, and refined the lowest, which it also tried at 24 other places. Another learned potential climbed from 32 copies of the lowest tops. DFT tried 3 of the lowest paths, and a lower one may exist. Moves between sites and conformers are taken to be faster than the step. One calculator jumped between all these structures, which is the likely cause of any warning on its trajectory's energy.", "known_errors": ["Against 15 barriers of small molecules on Ru, Rh, Ir and NiAl, derived from measurements (three are those of functionals that match molecular beams, one of them RPBE), the mean absolute error was 0.41 eV (46% of the mean size) in rev-vdW-DF2, 0.50 (55%) in r²SCAN+rVV10, 0.35 (39%) in optB88-vdW and 0.16 (18%) in RPBE. On average rev-vdW-DF2 put the 7 from the gas 0.56 eV (77%) too low, the 5 splittings on the surface 0.29 eV (31%) too low and the 3 recombinations 0.28 eV (22%) too high. In rev-vdW-DF2, 29 differences between them of over 0.2 eV (0.87 on average) were 58% off, and 86% had the right sign. So rev-vdW-DF2 missed our pass mark (0.2 eV and 25%, with differences under 50% off and 85% right in sign). RPBE met it. Trends between faces are barely tested. No measured case had a halogen, a precursor or a large ligand, or was on Mo or a silicide.", "A random 162 steps were searched again on PET-MAD alone, about three times as hard and from another seed. In rev-vdW-DF2 its top was over 0.1 eV lower (about 14% of a typical barrier) in 24, and that much higher in 11. Only 10 of the lower ones were converged saddles that lead to the products, and those were at most 0.5 eV lower.", "As a test of the program alone, VASP made r²SCAN+rVV10 single points on the same structures for 1099 steps of smaller fragments without spin. Its barriers differed from our DFT code's by a mean 0.004 eV (0.6% of their mean size), and by at most 0.03."], "outcome": "The top is a saddle that was converged on DFT's forces, with a negative curvature along its mode. DFT relaxations from its two sides gave the structures before and after it. Those could stop at 0.05 eV/Å, so either may be a shelf and no true minimum.", "top_above_the_reactants_eV": {"rev-vdW-DF2": 1.35, "r²SCAN+rVV10": 1.3, "optB88-vdW": 1.5, "RPBE": 1.64, "range": "0.34 eV, 23% of their mean size (0.20 eV without RPBE)"}, "reaction_energy_eV": {"rev-vdW-DF2": 0.79, "r²SCAN+rVV10": 0.83, "optB88-vdW": 0.81, "RPBE": 0.87, "range": "0.08 eV, 10% of their mean size (0.04 eV without RPBE)", "signs": "agree"}, "rates": {"about": "By transition-state theory, at kT/h over the highest in free energy of the top and the two sides, with no tunnelling, diffusion or count of equivalent paths. Where two fragments meet, a constant is per site, and is to be multiplied by both coverages. The adsorbate's atoms vibrate harmonically on a rigid slab, with imaginary modes and those under 50 cm⁻¹ raised to that, which understates the entropy of what is loosely bound.", "°C": [200, 300, 400], "forward": {"rev-vdW-DF2_zero_point_change_to_the_top_eV": -0.18, "rev-vdW-DF2_prefactor_over_the_top_at_300_°C_per_s": "5.3e+12", "log10_rate_constant_per_s": {"rev-vdW-DF2": [0.1, 2.4, 4.0], "r²SCAN+rVV10": [0.7, 2.9, 4.4], "optB88-vdW": [-1.4, 1.1, 2.9], "RPBE": [-2.9, -0.1, 1.9], "range": [3.6, 3.0, 2.5], "range_without_RPBE": [2.1, 1.8, 1.5]}}, "backward": {"rev-vdW-DF2_zero_point_change_to_the_top_eV": -0.03, "rev-vdW-DF2_prefactor_over_the_top_at_300_°C_per_s": "5.6e+12", "log10_rate_constant_per_s": {"rev-vdW-DF2": [7.1, 8.1, 8.9], "r²SCAN+rVV10": [8.1, 8.9, 9.5], "optB88-vdW": [5.8, 7.0, 7.9], "RPBE": [4.9, 6.3, 7.3], "range": [3.2, 2.6, 2.2], "range_without_RPBE": [2.3, 1.9, 1.6]}}}, "in_rev-vdW-DF2": {"apart": {"CH3CHCH*": "C to 1 Co and 1 Si; C to 1 Co", "CH3CCH*": "C to 1 Co and 1 Si (×2)", "H*": "H to 1 Co and 1 Si"}, "along_the_path": {"before": {"eV_against_the_top_on_the_structures_mesh": -0.15, "parting_C3–H4_Å": 1.19, "bonded": "C to 2 Co and 1 Si; C to 2 Co; H to 1 Co"}, "top": {"eV_against_the_top_on_the_structures_mesh": 0.0, "parting_C3–H4_Å": 1.61, "bonded": "C to 2 Co and 1 Si; C to 2 Co; H to 1 Co"}, "after": {"eV_against_the_top_on_the_structures_mesh": -0.31, "parting_C3–H4_Å": 2.61, "bonded": "C to 2 Co and 1 Si (×2); H to 1 Co and 1 Si"}}, "at_the_top": {"bonds_to_the_slab_Å": {"C1–Si(s)": [1.84], "C1–Co(s)": [2.19, 2.29], "C3–Co(s)": [1.96, 2.21], "H4–Co(s)": [1.51]}, "own_bonds_Å": {"C1–H2": 1.11, "C1–C3": 1.43, "C3–C5": 1.51, "C5–H6": 1.1, "C5–H7": 1.1, "C5–H8": 1.1}, "bader_charge_e": -1.05, "bader_charges_e": {"C1": -0.9, "H2": 0.04, "C3": -0.21, "H4": -0.07, "C5": 0.02, "H6": 0.02, "H7": 0.02, "H8": 0.01}, "work_function_eV": {"clean": 4.79, "with_it": 4.37}, "d_band_centre_of_the_bonded_atoms_when_clean_eV": -1.15, "largest_move_of_a_slab_atom_Å": 0.3, "wavenumbers_cm-1": "648i 135 174 204 262 294 415 463 585 630 755 918 979 996 1128 1265 1344 1410 1416 1908 2894 2918 2980 2999", "structure_Å": "C1 0.00 0.00 1.18; H2 -0.41 0.72 1.91; C3 1.33 -0.50 1.30; H4 1.37 -2.10 1.48; C5 2.21 -0.08 2.45; H6 3.28 -0.25 2.25; H7 1.93 -0.68 3.34; H8 2.06 0.98 2.70; Co(s) 1.08 0.50 -0.66; Si(s) -0.68 -1.15 -0.08; Co(s) -1.46 1.22 -0.08; Co(s) 1.70 -1.94 0.01"}}, "run_times": ["a search for a fragment's poses with the learned potential PET-MAD (104 atoms): 473 s on 16 vCPUs (AMD EPYC).", "a search for a step's saddles with the learned potential PET-MAD (104 atoms): 616 s on 16 vCPUs (Intel Xeon).", "rev-vdW-DF2 search for a saddle and its ends in our DFT code, with the learned potential PET-MAD choosing the steps (104 atoms): 601 s on 16 vCPUs (AMD EPYC).", "rev-vdW-DF2 relaxation of a slab in our DFT code (96 atoms): 26 s on 16 vCPUs (AMD EPYC).", "rev-vdW-DF2 single point on a slab in our DFT code, with a search for lower electronic states, 3 runs (96 to 104 atoms): 18 to 410 s each on 16 vCPUs (AMD EPYC).", "r²SCAN+rVV10 single point on a slab in our DFT code, with a search for lower electronic states, 2 runs (96 to 104 atoms): 134 to 173 s each on 16 vCPUs (AMD EPYC).", "optB88-vdW single point on a slab in our DFT code, with a search for lower electronic states, 2 runs (96 to 104 atoms): 42 to 138 s each on 16 vCPUs (AMD EPYC, Intel Xeon).", "RPBE single point on a slab in our DFT code, with a search for lower electronic states, 2 runs (96 to 104 atoms): 36 to 50 s each on 16 vCPUs (AMD EPYC).", "searches for saddles and their ends with a learned potential, and not DFT (104 atoms): 33 s on one shared H100.", "rev-vdW-DF2 force constants of an adsorbate by finite differences in our DFT code, 2 runs (104 atoms): 813 to 1,300 s each on 16 vCPUs (Intel Xeon)."]}